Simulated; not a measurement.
{"formula": "Ba2Mn2Bi2O", "space_group": "P6_3/mmc", "property": "infrared spectrum", "method": {"name": "r²SCAN+rVV10, from the harmonic vibrations at Γ and the Born charges, with those charges from Berry phases, and with the electronic permittivity in PBEsol+U (U = 3.9 eV on Mn)", "program": "dft", "known_error": "In our tests of r²SCAN on 200 measured infrared and Raman lines of 41 crystals, half of the frequencies were within 1.6% and nine in ten within 7%, soft ones worst, but no intensity was compared with a measurement; none of those tests was on a magnet."}, "notes": ["By symmetry, the optical modes are 2A1g + 2E1g + 4E2g, seen in Raman spectra alone; 4A2u + 4E1u, seen in infrared spectra alone; and 4B1g + 3B2u + 3E2u, seen in neither.", "Only a few kinds of bond are examined in naming a mode's motion, so it may also stretch others.", "The magnetic order has less symmetry than the atoms, and the modes are averaged over its domains, so any splitting that it causes is left out.", "The lines are at their harmonic, transverse frequencies. Stability away from Γ wasn't calculated. Intensities are areas, averaged over directions and for a mole of the formula as it's written. A relative one has the largest as 100, and is null where symmetry forbids the line. Brackets give the direction of the field that is absorbed. Only the main shares of the kinetic energy are given.", "The values leave out spin–orbit coupling.", "The remaining notes are on the crystal's structure and ground state.", "Without spin–orbit coupling, the gap in r²SCAN+rVV10 of a compound of Pb, Bi or Po can be far wider than the real one, as it is in PbTe and Bi₂Te₃.", "With spin–orbit coupling a gap in r²SCAN+rVV10 is usually too narrow, so it needn't be nearer the real one than the gap without.", "r²SCAN+rVV10 can choose the wrong magnetic order, or give one to a crystal that really has none."], "caution": "The crystal's structure or ground state is in some doubt; see the notes after the results.", "values": {"infrared_active_lines": 8, "strongest_line_cm-1": null}, "structure": {"cell": {"a": 4.787, "c": 19.991}, "sites": [["Ba", "2a", 0, 0, 0], ["Ba", "2b", 0, 0, 0.25], ["Mn", "4f", "1/3", "2/3", 0.1522], ["Bi", "4f", "1/3", "2/3", 0.6137], ["O", "2c", "1/3", "2/3", 0.25]], "relaxed_in": "r²SCAN+rVV10", "starting_structure": "a measured one from the Crystallography Open Database"}, "ground_state": {"method": "r²SCAN+rVV10", "program": "dft", "energy_above_hull_meV_per_atom": 0, "magnetic_order": "antiferromagnetic"}, "notes_on_the_results": {"notes": ["HSE06 gave no electronic permittivity. The response to a field didn't converge with the k-points of our usual mesh, and no finer one was run. So PBEsol stood in for HSE06, with a U of 3.9 eV on Mn. In our tests PBEsol+U's value was 8 to 34% above HSE06's in seven magnets, and 81% in one with a narrow gap, so it doesn't compare well with another crystal's in HSE06. The response to a field didn't converge with the k-points of our usual mesh, and a run on a finer one gave no result. The DFT code puts the error of ε∞ at 6.1. So the spectrum's numbers are only as calculated, and none but the number of lines counts as a value.", "The Born charges, as means over directions and each element's atoms, are 2.61 for Ba, 1.80 for Mn, −2.79 for Bi and −3.25 for O. A line's dipole needn't follow from the mean Born charges, since their principal values run from −3.26 to −1.85 for Bi and from −4.88 to −2.43 for O.", "The remaining notes are on the crystal's structure and ground state.", "In its magnetic order, a distortion strains the crystal by up to 0.4% and shifts atoms by up to 0.02 Å, which is averaged out in the structure that is given.", "The ground state's band edges weren't searched for again with spin–orbit coupling, so its gap with that may be too wide."]}, "run_times": {"this_property": ["r²SCAN+rVV10 finite-difference Γ-point phonons with their ground state (28 atoms, 30 k-points, spin-polarised): 73 min on 16 vCPUs (AMD EPYC).", "r²SCAN+rVV10 single point with Berry-phase polarisation, 17 runs (28 atoms, 80 k-points, spin-polarised): 6.8 to 19 min each on 16 vCPUs (AMD EPYC), summing to 3.9 h.", "HSE06 single point (28 atoms, 12 k-points, spin-polarised): 72 s on 16 vCPUs (AMD EPYC).", "HSE06 DFPT permittivity and Born charges with their ground state (28 atoms, 12 k-points, spin-polarised): 2.2 h on 32 vCPUs (AMD EPYC).", "PBEsol+U single point (28 atoms, 18 k-points, spin-polarised): 37 s on 4 vCPUs (AMD EPYC).", "PBEsol+U single point (28 atoms, 48 k-points, spin-polarised): 20 s on 16 vCPUs (AMD EPYC).", "PBEsol+U single point with band energies, 2 runs (28 atoms, 48 k-points, spin-polarised): 39 s (bands at 15 k-points) and 69 s (bands at 57 k-points) on 16 vCPUs (AMD EPYC).", "PBEsol+U DFPT permittivity and Born charges with their ground state, 2 runs (28 atoms, spin-polarised): 23 min (30 k-points, 144-point k-mesh for the field's response in a reduced basis) and 2.3 h (120 k-points) on 32 vCPUs (Intel Xeon).", "Together these used 239 vCPU-hours."]}}